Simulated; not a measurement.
{"formula": "ScRuP", "space_group": "P-62m", "property": "plasma frequency and Fermi velocity", "method": {"name": "r²SCAN", "program": "The DFT code and BoltzTraP2 26.3.1", "known_error": "In our tests on 28 metals, its plasma frequencies missed the measured ones by 13% in the median and were mostly too high, most of all in the magnets Fe and FeSn, at 1.7 and 2.6 times the measured."}, "notes": ["BoltzTraP2 interpolated the bands from 140 irreducible k-points. The sums over the Fermi surface are at 300 K, without spin–orbit coupling. The plasma frequency is Drude's, unscreened. All electrons are taken to have one mean free path λ, which isn't calculated. Correlations that make electrons heavier are left out."], "caution": "Some of these results are doubtful; see the notes after them.", "structure": {"cell": {"a": 6.54, "c": 3.618}, "sites": [["Sc", "3f", 0.4099, 0, 0], ["Ru", "3g", 0.7569, 0, 0.5], ["P", "1a", 0, 0, 0], ["P", "2d", "1/3", "2/3", 0.5]], "relaxed_in": "r²SCAN", "starting_structure": "a calculated one from the Materials Project"}, "values": {"plasma_frequency_eV": 4.12, "rms_fermi_velocity_1e5_m_per_s": 5.71, "resistivity_times_mean_free_path_1e-16_ohm_m2": 17.1, "lowest_plasma_frequency_eV": 1.52, "highest_plasma_frequency_eV": 6.8, "resistivity_times_mean_free_path_along_best_axis_1e-16_ohm_m2": 6.48, "resistivity_times_mean_free_path_along_worst_axis_1e-16_ohm_m2": 95.1}, "ground_state": {"method": "r²SCAN", "program": "dft", "energy_above_hull_meV_per_atom": 0, "magnetic_order": "none"}, "notes_on_the_results": {"notes": ["The plasma frequency is 1.52 eV in the ab plane and 6.80 along c, with a root mean square of 4.12.", "The resistivity times λ is 95.1 × 10⁻¹⁶ Ω m² in the ab plane and 6.48 along c, with a harmonic mean of 17.1.", "Its free electrons move almost only along one direction. Such a metal often opens a gap by a Peierls distortion, which needs a larger cell or less symmetry than the relaxation allows."]}, "run_times": {"this_property": ["r²SCAN single point with band energies, 2 runs (9 atoms, 396 k-points): 25 s (bands at 56 k-points) and 57 s (bands at 140 k-points) on 4 vCPUs.", "r²SCAN single point with band energies (9 atoms, 396 k-points, bands at 320 k-points): 22 s on 16 vCPUs (Intel Xeon).", "BoltzTraP2, band interpolation and Boltzmann transport, 2 runs (9 atoms, 4 bands): 4 s (56 irreducible k-points) and 4 s (140 irreducible k-points) on 4 vCPUs (AMD EPYC).", "Together these used 12 vCPU-minutes."]}}